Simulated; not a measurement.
{"material": "amorphous Tb₂O₃ on 4H-SiC", "family": "amorphous insulators on GaN and silicon carbide", "design": {"channel": "4H-SiC", "host": "Tb", "guest": null, "share": 0.1, "nitrogen": 0}, "what": "one cell of amorphous Tb₂O₃", "formula": "Tb38O57", "method": "Quenched from the melt with the learned potential PET-MAD, which also gave the vibrations, and relaxed with its cell in r²SCAN (our DFT code). The gap with vibrations is from one snapshot, so its difference from the gap at rest is noisy. A gap is at Γ. It passes over one filled level for every 20 anions, and up to as many empty ones that are spread over fewer than ten atoms. The optical permittivity is from r²SCAN in VASP.", "check_against_measurements": {"summary": "Barriers for holes were compared with 18 photoemission values from three groups, mostly of simple oxides on GaN. A change of insulator within one group's values was 0.63 eV off, against 1.03 eV for predicting no change, but among the metal oxides alone it was hardly better than predicting no change. Barriers for electrons failed the same check (1.6 eV off, no better than no change), and oxynitrides, the interface's own dipole and the other properties are unchecked.", "properties": {"barrier for holes": {"bar": "missed, with an error in a change of 0.63 eV, where 0.5 was allowed and predicting no change gives 1.03", "least_change_taken_as_resolved": "0.65 eV"}}, "failed": {"barrier for electrons": "an error in a change of 1.63 eV, against a bar of 0.50 and 1.60 for predicting no change"}}, "known_limit": "Against 12 measured cases on GaN and SiC, ten of this method's conduction edges were within about 0.8 eV, as often high as low. MgO's was about 3 eV too low, and that of an oxide of Al and Ti 1.5 eV too high. So a change in the barrier for electrons between insulators was no better than predicting none. Where our DFT code holds a lanthanide's 4f shell in the core, it uses pslibrary's PAW files with an added f projector. That projector was set by agreement with VASP, so a repeat in VASP isn't wholly independent.", "caveats": ["The learned potential treated Tb as Y. DFT has Tb with its 4f shell in the core, so the edges leave out any 4f levels.", "By our own rule, a cell is partly crystallised if its cations' strongest Bragg peak is over half a perfect crystal's. Glassy ones have 0.15 to 0.4 of it, and some lie between.", "The hybrid's gaps of these glasses can miss those of real films by about 2 eV either way. Silica's is 9.9 eV against a measured 8.9 (Afanas'ev and Stesmans, 2000), and MgO's barriers on GaN are 2.3 eV for holes and 0.1 for electrons, against a measured 1.2 and 2.8 (Supardan and colleagues, 2019)."], "quench_ps": 13.8, "partly_crystallised": true, "density_g_cm3": 7.772, "optical_permittivity_zz": 3.868, "gap_ev": {"r2scan": 3.727, "hse06": 4.701, "dielectric_dependent_pbe0": 5.51, "dielectric_dependent_pbe0_with_vibrations": 5.187}, "cations": {"Tb": {"anions_around": 6.184, "median_bond_angstrom": 2.303}}, "largest_force_left_ev_angstrom": 0.015, "structure_from_learned_potential": {"lattice_angstrom": [[11.34, 0.0, 0.0], [0.0, 11.34, 0.0], [0.0, 0.0, 11.34]], "sites_fractional": [["O", 0.7806, 0.82, 0.3992], ["Tb", 0.6652, 0.5308, 0.7851], ["Tb", 0.7959, 0.968, 0.8442], ["O", 0.158, 0.0853, 0.9734], ["Tb", 0.4037, 0.826, 0.3351], ["Tb", 0.1357, 0.8084, 0.5821], ["O", 0.9527, 0.8946, 0.6993], ["O", 0.6435, 0.1913, 0.3176], ["O", 0.5387, 0.7594, 0.1967], ["O", 0.2805, 0.3385, 0.0091], ["Tb", 0.6576, 0.4437, 0.0636], ["O", 0.7648, 0.6294, 0.6565], ["Tb", 0.9192, 0.2378, 0.3411], ["O", 0.3377, 0.0115, 0.2679], ["Tb", 0.1538, 0.6647, 0.0925], ["Tb", 0.6719, 0.3825, 0.3484], ["Tb", 0.8715, 0.7416, 0.0297], ["O", 0.8575, 0.0741, 0.2307], ["Tb", 0.3905, 0.434, 0.8879], ["O", 0.0291, 0.2671, 0.181], ["Tb", 0.1027, 0.5361, 0.8109], ["Tb", 0.9748, 0.5817, 0.3295], ["O", 0.0416, 0.3698, 0.9171], ["O", 0.7259, 0.8, 0.9132], ["O", 0.4228, 0.9406, 0.9559], ["O", 0.7869, 0.4505, 0.9187], ["O", 0.7706, 0.8415, 0.1686], ["O", 0.1777, 0.8338, 0.9628], ["Tb", 0.9607, 0.0705, 0.5942], ["O", 0.2763, 0.8801, 0.4751], ["Tb", 0.0912, 0.9538, 0.8472], ["O", 0.0636, 0.5058, 0.1767], ["O", 0.5592, 0.5058, 0.2323], ["O", 0.062, 0.182, 0.4628], ["O", 0.992, 0.4354, 0.6858], ["O", 0.5393, 0.5502, 0.959], ["O", 0.5811, 0.024, 0.182], ["O", 0.7992, 0.3151, 0.4728], ["Tb", 0.1859, 0.2485, 0.864], ["Tb", 0.7021, 0.1662, 0.1116], ["Tb", 0.9309, 0.422, 0.0655], ["Tb", 0.8446, 0.7758, 0.5708], ["O", 0.1004, 0.9977, 0.2169], ["O", 0.0071, 0.74, 0.2055], ["O", 0.861, 0.2078, 0.9869], ["Tb", 0.3792, 0.6111, 0.613], ["O", 0.4852, 0.4782, 0.7136], ["Tb", 0.3276, 0.7878, 0.8417], ["Tb", 0.9922, 0.1043, 0.0829], ["O", 0.522, 0.9614, 0.4366], ["O", 0.0625, 0.1833, 0.7227], ["O", 0.4434, 0.7821, 0.6869], ["O", 0.8171, 0.1282, 0.724], ["O", 0.2964, 0.5309, 0.2073], ["O", 0.3309, 0.2878, 0.2933], ["Tb", 0.1897, 0.0449, 0.392], ["Tb", 0.8532, 0.4775, 0.5631], ["O", 0.3783, 0.2415, 0.8093], ["O", 0.0126, 0.6245, 0.9595], ["O", 0.0349, 0.9346, 0.4631], ["Tb", 0.4541, 0.1495, 0.3422], ["O", 0.337, 0.1366, 0.5153], ["O", 0.4201, 0.6487, 0.4302], ["O", 0.5392, 0.1082, 0.6874], ["Tb", 0.405, 0.299, 0.6228], ["Tb", 0.6917, 0.9925, 0.341], ["Tb", 0.6926, 0.1991, 0.5917], ["O", 0.6654, 0.0432, 0.9543], ["Tb", 0.8831, 0.2974, 0.8132], ["O", 0.2938, 0.4322, 0.5238], ["O", 0.2991, 0.6107, 0.9478], ["O", 0.5719, 0.2748, 0.0052], ["Tb", 0.4287, 0.6247, 0.1125], ["O", 0.7359, 0.3708, 0.6931], ["Tb", 0.1205, 0.345, 0.568], ["O", 0.5251, 0.3315, 0.472], ["Tb", 0.5035, 0.1233, 0.8862], ["O", 0.802, 0.0725, 0.4857], ["O", 0.7986, 0.5875, 0.1319], ["O", 0.7818, 0.3417, 0.1893], ["O", 0.0101, 0.4216, 0.43], ["Tb", 0.3946, 0.4632, 0.3604], ["Tb", 0.4143, 0.9671, 0.6033], ["Tb", 0.7004, 0.6828, 0.2701], ["Tb", 0.2651, 0.957, 0.0961], ["O", 0.3026, 0.7776, 0.1681], ["Tb", 0.6029, 0.8852, 0.0546], ["O", 0.9929, 0.6798, 0.5079], ["O", 0.2354, 0.4082, 0.7516], ["O", 0.9357, 0.941, 0.9667], ["O", 0.2339, 0.9232, 0.7201], ["Tb", 0.946, 0.8976, 0.2882], ["O", 0.7867, 0.5516, 0.389], ["Tb", 0.2017, 0.3597, 0.1738], ["O", 0.2104, 0.6705, 0.7013]]}, "structure_after_r2scan": {"lattice_angstrom": [[11.623, -0.31, 0.048], [-0.31, 11.266, 0.035], [0.048, 0.035, 11.35]], "sites_fractional": [["O", 0.7842, 0.817, 0.4019], ["Tb", 0.6633, 0.5178, 0.779], ["Tb", 0.8053, 0.9925, 0.8613], ["O", 0.1618, 0.0884, 0.9742], ["Tb", 0.4024, 0.8249, 0.335], ["Tb", 0.1335, 0.8103, 0.5864], ["O", 0.9635, 0.8961, 0.6995], ["O", 0.6515, 0.1841, 0.3199], ["O", 0.5384, 0.756, 0.2038], ["O", 0.2702, 0.3513, 0.0136], ["Tb", 0.6542, 0.4445, 0.0615], ["O", 0.7645, 0.6244, 0.6556], ["Tb", 0.9189, 0.2338, 0.3439], ["O", 0.3405, 0.0088, 0.2686], ["Tb", 0.1523, 0.6699, 0.0932], ["Tb", 0.6786, 0.3797, 0.3429], ["Tb", 0.872, 0.749, 0.0283], ["O", 0.8599, 0.073, 0.226], ["Tb", 0.3834, 0.443, 0.8853], ["O", 0.0187, 0.2762, 0.1771], ["Tb", 0.0973, 0.5382, 0.8132], ["Tb", 0.9795, 0.5887, 0.3355], ["O", 0.033, 0.3659, 0.9198], ["O", 0.7323, 0.8111, 0.9165], ["O", 0.4175, 0.9423, 0.9568], ["O", 0.784, 0.4395, 0.9162], ["O", 0.7683, 0.8415, 0.1688], ["O", 0.1745, 0.8332, 0.964], ["Tb", 0.9638, 0.0697, 0.5916], ["O", 0.2742, 0.8789, 0.4744], ["Tb", 0.0945, 0.9544, 0.8484], ["O", 0.0675, 0.5121, 0.1842], ["O", 0.5627, 0.5034, 0.2349], ["O", 0.0658, 0.1853, 0.4587], ["O", 0.9904, 0.4328, 0.688], ["O", 0.5374, 0.5497, 0.9591], ["O", 0.5863, 0.0165, 0.1789], ["O", 0.8011, 0.3168, 0.4694], ["Tb", 0.1812, 0.2544, 0.8658], ["Tb", 0.7043, 0.162, 0.1057], ["Tb", 0.9312, 0.4377, 0.067], ["Tb", 0.8457, 0.7791, 0.5764], ["O", 0.1033, 0.0073, 0.217], ["O", 0.0065, 0.7465, 0.2049], ["O", 0.8563, 0.1678, 0.9656], ["Tb", 0.3705, 0.6061, 0.6175], ["O", 0.4844, 0.4765, 0.7097], ["Tb", 0.3244, 0.7922, 0.8432], ["Tb", 0.9964, 0.1079, 0.0825], ["O", 0.5224, 0.9644, 0.4364], ["O", 0.065, 0.1861, 0.719], ["O", 0.4377, 0.7837, 0.6881], ["O", 0.8171, 0.1263, 0.7125], ["O", 0.3007, 0.5283, 0.2177], ["O", 0.3275, 0.2794, 0.2938], ["Tb", 0.1948, 0.0493, 0.3919], ["Tb", 0.8589, 0.4798, 0.5627], ["O", 0.3712, 0.2475, 0.8146], ["O", 0.0066, 0.6182, 0.9665], ["O", 0.0377, 0.934, 0.4625], ["Tb", 0.4596, 0.1485, 0.3424], ["O", 0.3414, 0.1317, 0.5126], ["O", 0.4132, 0.6469, 0.4357], ["O", 0.5299, 0.1216, 0.6843], ["Tb", 0.4132, 0.2894, 0.6227], ["Tb", 0.6925, 0.9853, 0.3367], ["Tb", 0.6955, 0.1915, 0.5828], ["O", 0.6522, 0.0415, 0.9477], ["Tb", 0.879, 0.2975, 0.8108], ["O", 0.3, 0.4208, 0.5282], ["O", 0.2986, 0.617, 0.9505], ["O", 0.5724, 0.2672, 0.0091], ["Tb", 0.426, 0.6231, 0.1141], ["O", 0.7342, 0.3644, 0.6882], ["Tb", 0.1217, 0.3467, 0.5705], ["O", 0.5272, 0.3263, 0.4625], ["Tb", 0.4968, 0.1254, 0.8862], ["O", 0.8128, 0.074, 0.4746], ["O", 0.7932, 0.5892, 0.1261], ["O", 0.7798, 0.3411, 0.1777], ["O", 0.0147, 0.4259, 0.4347], ["Tb", 0.402, 0.4573, 0.3642], ["Tb", 0.4113, 0.9655, 0.6021], ["Tb", 0.701, 0.6797, 0.2693], ["Tb", 0.2648, 0.9608, 0.0972], ["O", 0.3051, 0.7788, 0.1666], ["Tb", 0.6006, 0.8785, 0.0489], ["O", 0.9862, 0.6775, 0.5188], ["O", 0.2313, 0.4215, 0.757], ["O", 0.946, 0.9375, 0.974], ["O", 0.2371, 0.9252, 0.7211], ["Tb", 0.9456, 0.9028, 0.2893], ["O", 0.7957, 0.5491, 0.3825], ["Tb", 0.1978, 0.3609, 0.183], ["O", 0.2059, 0.6715, 0.7017]]}, "run_times": ["r²SCAN and HSE06 on the channel's crystal in our DFT code (8 atoms): 8 s on 16 vCPUs (Intel Xeon).", "melt, quench and vibrations of the glass with PET-MAD, 6 runs (95 atoms): 2,027 to 2,539 s each on 4 vCPUs (AMD EPYC).", "r²SCAN relaxation of the glass in our DFT code, 6 runs (95 atoms): 109 to 561 s each on 16 vCPUs (AMD EPYC, Intel Xeon).", "levels of the glass in our DFT code, once with HSE06 and twice with dielectric-dependent PBE0, 6 runs (95 atoms): 208 to 405 s each on 16 vCPUs (AMD EPYC).", "melt and quench of the insulator on the channel with PET-MAD, 10 runs (270 atoms): 824 to 5,492 s each on 16 vCPUs (AMD EPYC, Intel Xeon).", "r²SCAN relaxation of the stack in our DFT code, 10 runs (366 atoms): 248 to 428 s each on 16 vCPUs (AMD EPYC, Intel Xeon)."]}